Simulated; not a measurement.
{"formula": "NaMo3Se3", "space_group": "P6_3/m", "property": "optical response and colour of a metal", "method": {"name": "r²SCAN", "program": "dft", "known_error": "In our tests on 21 metals, its reflectance near 633 nm missed the measured one by 4 percentage points in the median, but by 19 to 28 in copper, TiN and AuAl₂, and in an earlier test by 38 in VN."}, "notes": ["The spectrum is that of independent particles, without local fields or spin–orbit coupling. The free electrons' damping isn't calculated, but taken as 0.1 eV. The transitions between bands are smeared by 0.1 eV, and their lifetimes, which would smooth peaks and dips, are left out.", "A reflectance is a flat surface's at normal incidence, and the colour is that of its mirror reflection in daylight. They and ε are means over polarisations. The film is free-standing and has that mean ε, and the sunlight is AM1.5G. The sphere is far smaller than the wavelength, and a value for a range is a mean over photon energy.", "The lowest plasmon is taken as the first energy at which ε₁ rises through zero with an ε₂ under 2, or under 5 if that zero is sharp. The strongest peak of energy loss can lie far higher."], "caution": "Some of these results are doubtful; see the notes after them.", "values": {"unscreened_plasma_energy_of_free_electrons_eV": 1.8, "least_unscreened_plasma_energy_over_polarisations_eV": 0.05, "polarisation_of_plasmon_and_onset": "along c", "lowest_plasmon_eV": 0.78, "interband_onset_eV": 1.78, "width_of_clear_window_above_plasmon_eV": 0.99, "reflectance_percent": {"450 nm": 42, "550 nm": 41, "633 nm": 37, "650 nm": 36}, "permittivity_at_633_nm": {"ε1": 17, "ε2": 4.1}, "interband_ε2": {"0.5 eV": 0.0, "0.75 eV": 0.0, "1 eV": 0.01, "1.25 eV": 0.1, "1.5 eV": 4.3, "2 eV": 4.3, "3 eV": 14, "5 eV": 12}, "colour_CIELAB": {"L*": 70, "a*": -3, "b*": -2, "C*": 3}, "sunlight_absorbed_by_an_opaque_piece_percent": 62, "daylight_through_a_10_nm_film_percent": 33, "width_of_hyperbolic_range_eV": 0.42, "absorption_of_a_small_sphere_in_water_um2_per_um3": {"400 to 700 nm": 5.7, "700 to 1350 nm": 1.0}, "mean_interband_ε2_from_800_to_2500_nm": 0.6}, "structure": {"cell": {"a": 8.782, "c": 4.48}, "sites": [["Na", "2c", "1/3", "2/3", 0.25], ["Mo", "6h", 0.0452, 0.1913, 0.25], ["Se", "6h", 0.382, 0.2923, 0.25]], "relaxed_in": "r²SCAN", "starting_structure": "a calculated one from the Materials Project"}, "ground_state": {"method": "r²SCAN", "program": "dft", "energy_above_hull_meV_per_atom": 0, "magnetic_order": "none"}, "notes_on_the_results": {"notes": ["The free electrons' plasma energy is 1.80 eV (0.1 across c and 3.1 along c). The plasmon is given for light polarised along c, where the crystal conducts best. With the transitions between bands, the lowest plasmon lies at 0.78 eV, where that polarisation's ε₁ rises through zero and ε₂, with the free electrons' part, is 2.0. By axis, the lowest plasmons are: none under 8 eV across c and 0.78 eV along c.", "Up to 8 eV, the mean ε₂ of the transitions between bands has local peaks of 15 at 2.8 eV, 16 at 4.0 eV and 14 at 5.6 eV. For light polarised along c, the ε₂ of the transitions between bands first reaches 1 at 1.78 eV. It stays under 1 from the plasmon up to 1.78 eV, which is a clear window of 0.99 eV.", "At 633 nm, by axis, ε is 13 + 4.7i across c and 25 + 2.8i along c. Depending on the polarisation, it reflects 34% across c and 44% along c, a contrast of 11 points by the unrounded values.", "Between 0.5 and 5 eV, a small sphere of it in water absorbs with its most prominent peak at 0.72 eV, where its cross-section for each volume is 9.6 μm² per μm³ and ε is −3.0 + 2.6i for the polarisation that absorbs most. By 5 eV that cross-section has risen further, to 38. The sphere's plasmon needs ε₁ near −3.5 and a small ε₂.", "From 0.3 eV, the lowest energy that is looked at, to 0.72 eV the crystal is hyperbolic: ε₁ is negative for one polarisation and positive for another, and in both larger in size than ε₂. The loss matters least at 0.46 eV, where ε is 12 + 0.00i across c and −29 + 9.5i along c. Its upper end is set by the negative ε₁, and just beyond it ε is −2.4 + 2.5i along c.", "Its free electrons move almost only along one direction. Such a metal often opens a gap by a Peierls distortion, which needs a larger cell or less symmetry than the relaxation allows.", "The remaining notes are on the crystal's structure and ground state.", "The ground state's bands, in r²SCAN, touch or overlap only slightly, and that functional can close a real gap."]}, "run_times": {"this_property": ["r²SCAN single point with independent-particle optics (14 atoms, 128 k-points, 115 empty bands): 1.7 h on 4 vCPUs (AMD EPYC)."]}}